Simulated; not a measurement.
{"property": "the formation energy and dipole of a step, from a vicinal face", "crystal": "Al₃Sc, in the L1₂ structure", "terrace": "(111)", "step": "the open step along [11-2]", "vicinal_face": "(132)", "PBEsol_sizes_ang": {"terraces' width": 5.76, "step's period": 9.98, "step's height": 2.35}, "series": ["The open step along [11-2] on Al₃Sc(111), by the terraces' width", "The open step along [11-2] between (111) terraces, on the (132) faces of L1₂ crystals, by the crystal"], "method": "Plane-wave PAW DFT in VASP 6.6.1, in r²SCAN+rVV10, PBEsol, RPBE and LDA, with the datasets Al and Sc_sv (made for PBE), a cutoff of 400 eV and 0.3 eV of first-order Methfessel–Paxton smearing, from which the energies are extrapolated to none. In rVV10, b is 11.95. PBEsol relaxed the atoms, keeping their symmetry, until no force passed 0.007 eV/Å, with rough real-space projectors and 42 k-points in the whole zone. Each method's energy is a single point on that structure, stretched to the method's own bulk lattice, on 62 k-points in PBEsol and as dense a mesh in the others. Each slab's energy includes a small correction for the truncation of its Ewald sum. The runs have no spin. There is no spin–orbit, zero-point or thermal term. No reconstruction was tried, though some real faces and edges have one.", "definitions": "A vicinal face is a regular staircase of terraces and steps, each one layer high. The step's energy is the face's energy less that of its terraces, for each period or length of step, so it includes the steps' interaction at this spacing. The terraces' part is read from a straight line through the energies of relaxed flat slabs of 3 to 11 layers, whose single points have 400 k-points, at as many Al atoms for the area projected on the terrace. That fit, and the mean that gives the terrace's work function, weight the thicker slabs more. The edge can end at different rows of atoms, and 2 such endings are given, from the lowest in PBEsol up. No edge with partly filled rows or swapped atoms was tried. An edge with more or less Sc has an energy that depends on the chemical potentials. It's given midway between the limits that the pure elements set at 0 K, and at each limit, though other compounds may narrow that range. The dipole is the fall in the work function from the flat terrace's, times the face's area for each period of step and the vacuum's permittivity, and is positive with its positive end outward. Each slab was cut from the bulk crystal with a centre of inversion, so that its two faces are alike, and no atom is held. Lengths are in Å, and atoms are listed from the outermost in. Neighbours are those within 3.46 Å as cut. An atom's move and the mean change in its distances to them are from the slab as cut. Its d centre is the mean energy of its filled d states, relative to the Fermi level.", "known_errors": "This method missed our check against 13 measured step energies, some of which are free energies at high temperature. r²SCAN+rVV10's median error was 17% (PBEsol 11%, LDA 14%, RPBE 41%), within our mark of 20%, but only 61% of clearly different pairs came in the right order, where we asked for 80%. Its eight values on Cu, Ag, Pt and Pb were all within 20%, and two on TiN(100) within 31%. On Nb(110) it was five times the measured value, whose surface probably held oxygen. Its dipoles were 28% under the measured one on Cu(111), and 76% under on Pt(111). In PBEsol tests, steps' energies on Cu(111), Cu(100), Ru(0001), Mo(110) and Ir(111) stayed within ±1.5% in slabs 16 to 24 Å thick. Al's were up to 17% higher at 18 Å than at 24 Å with a denser k-mesh and wider smearing, and their dipoles were up to 3.5 times as large, or of the other sign. From 24 to 36 Å, four of Al's then stayed within ±3%, though their dipoles still moved by 10 to 28%. One on Ir(110) varied by ±9% from 18 to 30 Å, one on Pb(100) by ±10% from 18 to 24 Å, and one on Pb(111) by ±13% from 18 to 36 Å. On wide terraces of Cu and Ag, a k-mesh 1.7 times as dense each way moved them by 1 to 3%. Relaxing in each method moved those on Cu, Ru, Mo and TiN(100) by at most 0.5%. None of 13 steps found a lower structure when shaken in a cell twice as long.", "endings": [{"ending": "the first, in which the atom with fewest neighbours is Sc, with 6, and each period has 0.33 more Sc atoms than the crystal and its terraces would have", "step_energy_meV_per_period": {"r²SCAN+rVV10": 1317, "PBEsol": 1304, "RPBE": 1189, "LDA": 1330}, "step_energy_meV_per_ang": {"r²SCAN+rVV10": 131.7, "PBEsol": 130.7, "RPBE": 117.3, "LDA": 134.5}, "agreement": "The methods agree on its sign, and their range is 11% of their mean.", "step_energy_at_the_Al-rich_limit_meV_per_period": {"r²SCAN+rVV10": 1642, "PBEsol": 1618, "RPBE": 1478, "LDA": 1662}, "step_energy_at_the_Sc-rich_limit_meV_per_period": {"r²SCAN+rVV10": 991, "PBEsol": 991, "RPBE": 899, "LDA": 998}, "changes_in_PBEsol's_energy_per_period_in_numerical_checks": {"a slab about 13 Å thick in place of 18": "+15 meV (1%)", "a k-mesh about 1.25 times as coarse each way": "+1 meV (0%)", "the two flat slabs of the nearest thicknesses in place of the line through all": "+10 meV (1%)"}, "trial_with_spin": "In r²SCAN+rVV10, on the relaxation's k-mesh and begun with 1 μB on each transition-metal atom, the thinner slab kept no moment over 0.05 μB.", "vicinal_face's_surface_energy_J_per_m2": {"r²SCAN+rVV10": 1.756, "PBEsol": 1.657, "RPBE": 1.35, "LDA": 1.735}, "vicinal_face's_work_function_eV": {"r²SCAN+rVV10": 3.59, "PBEsol": 3.55, "RPBE": 3.42, "LDA": 3.7}, "step_dipole_debye_per_period": {"r²SCAN+rVV10": 1.42, "PBEsol": 1.345, "RPBE": 1.337, "LDA": 1.308}, "change_in_PBEsol's_dipole_on_the_thinner_slab": "-0.009 debye (1%)", "in_PBEsol": {"missing_neighbours_per_period_beyond_the_terraces'": 8.0, "fall_in_the_step's_energy_by_relaxation_meV_per_period": 38, "slab": {"face": "(132)", "atoms": {"Al": 46, "Sc": 16}, "thickness_in_the_terrace's_layers": 7.7, "cell_ang": [[9.978, 0.0, 0.0], [3.326, 6.223, 0.0], [0.0, 0.0, 28.3]], "upper_face's_atoms_that_lack_neighbours": ["Sc at 2.51 1.38 22.25; 6 neighbours; moved by +0.01 +0.04 -0.07; bonds -1.4%; d centre -1.24 eV", "Al at 7.58 1.24 22.15; 6 neighbours; moved by +0.10 -0.09 -0.16; bonds -2.7%", "Al at 0.02 -0.03 21.86; 8 neighbours; moved by +0.02 -0.03 +0.09; bonds +0.0%", "Al at 4.96 -0.08 21.79; 8 neighbours; moved by -0.03 -0.08 +0.02; bonds -0.1%", "Al at 5.81 4.89 21.36; 9 neighbours; moved by -0.01 +0.00 +0.13; bonds +0.3%", "Sc at 10.83 4.86 21.19; 9 neighbours; moved by +0.02 -0.03 -0.04; bonds -0.7%; d centre -1.56 eV", "Al at 8.27 3.56 20.87; 10 neighbours; moved by -0.04 +0.01 +0.18; bonds +0.5%", "Al at 3.34 3.60 20.74; 10 neighbours; moved by +0.02 +0.04 +0.06; bonds +0.1%", "Al at 10.74 2.21 20.21; 11 neighbours; moved by -0.07 -0.01 +0.07; bonds +0.5%", "Sc at 5.80 2.23 20.15; 11 neighbours; moved by -0.02 +0.00 +0.01; bonds +0.3%; d centre -1.68 eV"]}}}, {"ending": "the second, in which the atom with fewest neighbours is Al, with 6, and each period has 0.33 fewer Sc atoms than the crystal and its terraces would have", "step_energy_meV_per_period": {"r²SCAN+rVV10": 1645, "PBEsol": 1600, "RPBE": 1452, "LDA": 1588}, "step_energy_meV_per_ang": {"r²SCAN+rVV10": 164.6, "PBEsol": 160.3, "RPBE": 143.3, "LDA": 160.5}, "agreement": "The methods agree on its sign, and their range is 12% of their mean.", "step_energy_at_the_Al-rich_limit_meV_per_period": {"r²SCAN+rVV10": 1319, "PBEsol": 1286, "RPBE": 1163, "LDA": 1256}, "step_energy_at_the_Sc-rich_limit_meV_per_period": {"r²SCAN+rVV10": 1970, "PBEsol": 1914, "RPBE": 1742, "LDA": 1920}, "changes_in_PBEsol's_energy_per_period_in_numerical_checks": {"a slab about 13 Å thick in place of 18": "-1 meV (0%)", "a k-mesh about 1.25 times as coarse each way": "+2 meV (0%)", "the two flat slabs of the nearest thicknesses in place of the line through all": "+8 meV (1%)"}, "trial_with_spin": "In r²SCAN+rVV10, on the relaxation's k-mesh and begun with 1 μB on each transition-metal atom, the thinner slab kept no moment over 0.05 μB.", "vicinal_face's_surface_energy_J_per_m2": {"r²SCAN+rVV10": 1.84, "PBEsol": 1.733, "RPBE": 1.416, "LDA": 1.802}, "vicinal_face's_work_function_eV": {"r²SCAN+rVV10": 4.49, "PBEsol": 4.39, "RPBE": 4.25, "LDA": 4.52}, "step_dipole_debye_per_period": {"r²SCAN+rVV10": -0.079, "PBEsol": -0.033, "RPBE": -0.084, "LDA": -0.024}, "change_in_PBEsol's_dipole_on_the_thinner_slab": "+0.040 debye (120%)", "in_PBEsol": {"missing_neighbours_per_period_beyond_the_terraces'": 8.0, "fall_in_the_step's_energy_by_relaxation_meV_per_period": 38, "slab": {"face": "(132)", "atoms": {"Al": 47, "Sc": 15}, "thickness_in_the_terrace's_layers": 7.8, "cell_ang": [[9.978, 0.0, 0.0], [3.326, 6.223, 0.0], [0.0, 0.0, 28.3]], "upper_face's_atoms_that_lack_neighbours": ["Al at 2.38 1.24 22.29; 6 neighbours; moved by -0.12 -0.09 -0.03; bonds -2.5%", "Al at 7.49 1.29 22.27; 6 neighbours; moved by +0.01 -0.05 -0.04; bonds -1.6%", "Sc at 4.95 0.09 21.83; 8 neighbours; moved by -0.04 +0.09 +0.06; bonds +0.0%; d centre -1.31 eV", "Al at 0.00 -0.01 21.74; 8 neighbours; moved by +0.00 -0.01 -0.03; bonds -1.3%", "Al at 10.80 4.87 21.36; 9 neighbours; moved by -0.01 -0.02 +0.13; bonds +1.0%", "Al at 5.81 4.89 21.35; 9 neighbours; moved by -0.01 +0.00 +0.13; bonds +0.2%", "Al at 8.34 3.56 20.87; 10 neighbours; moved by +0.03 +0.00 +0.18; bonds +1.1%", "Sc at 3.33 3.51 20.71; 10 neighbours; moved by +0.01 -0.05 +0.03; bonds +0.3%; d centre -1.49 eV", "Al at 10.78 2.22 20.26; 11 neighbours; moved by -0.03 +0.00 +0.12; bonds +0.0%", "Al at 5.85 2.27 20.23; 11 neighbours; moved by +0.03 +0.05 +0.09; bonds +0.3%"]}}}], "terrace's_surface_energy_J_per_m2": {"r²SCAN+rVV10": 1.53, "PBEsol": 1.426, "RPBE": 1.137, "LDA": 1.496}, "terrace's_work_function_eV": {"r²SCAN+rVV10": 4.44, "PBEsol": 4.37, "RPBE": 4.2, "LDA": 4.51}, "crystal's_formation_energy_eV_per_formula_unit": {"r²SCAN+rVV10": -1.95, "PBEsol": -1.88, "RPBE": -1.74, "LDA": -1.99}, "bulk_lattices_ang": {"r²SCAN+rVV10": {"a": 4.08}, "PBEsol": {"a": 4.074}, "RPBE": {"a": 4.137}, "LDA": {"a": 4.038}}, "doubts": ["Some of these results are doubtful; see the notes after them."], "notes_on_the_results": {"doubts": ["Of the second ending: The thinner slab moves PBEsol's dipole of -0.033 debye by 0.040, so the dipoles are only rough."]}, "run_times": ["r²SCAN+rVV10 fit of a bulk lattice, in VASP, 3 runs (1 to 4 atoms): 104 to 1,347 s each on 16 vCPUs (AMD EPYC).", "PBEsol fit of a bulk lattice, in VASP, 3 runs (1 to 4 atoms): 15 to 608 s each on 16 vCPUs (AMD EPYC, Intel Xeon).", "RPBE fit of a bulk lattice, in VASP, 3 runs (1 to 4 atoms): 18 to 323 s each on 16 vCPUs (AMD EPYC, Intel Xeon).", "LDA fit of a bulk lattice, in VASP, 3 runs (1 to 4 atoms): 18 to 414 s each on 16 vCPUs (AMD EPYC, Intel Xeon).", "PBEsol relaxation of a slab, in VASP, 8 runs (32 to 62 atoms): 602 to 2,547 s each on 32 vCPUs (AMD EPYC).", "r²SCAN+rVV10 single point of a slab, in VASP, 8 runs (32 to 62 atoms): 1,029 to 5,813 s each on 32 vCPUs (AMD EPYC).", "PBEsol relaxation of a slab, in VASP, 5 runs (12 to 28 atoms): 111 to 849 s each on 16 vCPUs (AMD EPYC).", "r²SCAN+rVV10 single point of a slab, in VASP, 6 runs (12 to 28 atoms): 437 to 1,338 s each on 16 vCPUs (AMD EPYC, Intel Xeon).", "PBEsol single point of a slab, in VASP, 10 runs (32 to 62 atoms): 392 to 1,526 s each on 32 vCPUs (AMD EPYC, Intel Xeon).", "PBEsol single point of a slab, in VASP, 5 runs (12 to 28 atoms): 149 to 682 s each on 16 vCPUs (AMD EPYC, Intel Xeon).", "RPBE single point of a slab, in VASP, 6 runs (32 to 62 atoms): 352 to 1,563 s each on 32 vCPUs (AMD EPYC).", "RPBE single point of a slab, in VASP, 7 runs (12 to 28 atoms): 129 to 521 s each on 16 vCPUs (AMD EPYC, Intel Xeon).", "LDA single point of a slab, in VASP, 6 runs (32 to 62 atoms): 416 to 1,838 s each on 32 vCPUs (AMD EPYC).", "LDA single point of a slab, in VASP, 5 runs (12 to 28 atoms): 105 to 408 s each on 16 vCPUs (AMD EPYC)."]}